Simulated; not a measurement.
{"formula": "TlInTe2", "space_group": "I4/mcm", "property": "dielectric response", "method": {"name": "r²SCAN perturbation theory for the field, and r²SCAN+rVV10 finite displacements for the vibrations, at 0 K", "program": "dft", "known_error": "In our tests against measurements, in r²SCAN, electronic permittivities of main-group and closed-shell compounds were typically 4% too high (65 crystals), and static ones from 20 to 40 were 16% off (20, mostly measured at room temperature)."}, "notes": ["In our tests on crystals that have gaps under 1.5 eV and no Pb or Bi, the electronic permittivity was up to 40% off.", "The indices and the reflectance, at normal incidence, hold well below the gap and above the vibrations, and the polarisability is by Clausius and Mossotti's relation. A single permittivity is a mean over directions, and the single index and the reflectance follow from the mean electronic permittivity. The principal indices are listed lowest first, and the birefringence is their spread.", "Tensors have x along a and y in the plane of a and b, and a Born tensor is that of the atom at its site's listed position, with a row for each direction of the field.", "The listed frequencies are harmonic, at Γ and transverse, with each degenerate set given once. Stability away from Γ wasn't calculated.", "The values leave out spin–orbit coupling.", "The remaining notes are on the crystal's structure and ground state.", "Without spin–orbit coupling, a narrow gap in r²SCAN+rVV10 of a compound of Sb, Te, Hg or Tl can be too wide as well as too narrow."], "caution": "Some of these results are doubtful; see the notes after them.", "structure": {"cell": {"a": 8.524, "c": 7.22}, "sites": [["Tl", "4a", 0, 0, 0.25], ["In", "4b", 0, 0.5, 0.25], ["Te", "8h", 0.1803, 0.6803, 0]], "relaxed_in": "r²SCAN+rVV10", "starting_structure": "a measured one from the Crystallography Open Database"}, "values": {"static_permittivity": 30.1, "electronic_permittivity": 11.2, "ionic_permittivity": 18.9, "refractive_index": 3.35, "principal_refractive_indices": [3.285, 3.285, 3.474], "birefringence": 0.189, "reflectance_below_the_gap": 0.292, "electronic_polarisability_Å3_per_formula_unit": 24.2, "static_permittivity_tensor": [[23.4, 0, 0], [0, 23.4, 0], [0, 0, 43.5]], "electronic_permittivity_tensor": [[10.8, 0, 0], [0, 10.8, 0], [0, 0, 12.1]], "born_charges_e": [{"site": "Tl", "mean": 2.49, "tensor": [[2.66, 0, 0], [0, 2.66, 0], [0, 0, 2.14]]}, {"site": "In", "mean": 2.93, "tensor": [[2.42, 0, 0], [0, 2.42, 0], [0, 0, 3.95]]}, {"site": "Te", "mean": -2.71, "tensor": [[-2.54, -0.05, 0], [-0.05, -2.54, 0], [0, 0, -3.05]]}], "infrared_active_frequencies_cm-1": [22, 39, 75, 143, 161], "permittivity_that_each_adds": [8.83, 4.67, 2.82, 1.65, 0.91], "other_optical_frequencies_cm-1": [29, 34, 50, 72, 75, 89, 109, 130, 139, 189], "highest_polar_longitudinal_frequency_cm-1": 172}, "ground_state": {"method": "r²SCAN+rVV10", "program": "dft", "energy_above_hull_meV_per_atom": 0, "magnetic_order": "none"}, "notes_on_the_results": {"notes": ["The least direct gap is only 0.93 eV in r²SCAN+rVV10, whose gaps are usually too narrow, so the electronic permittivity and the figures that grow with it may be too large. In our tests r²SCAN's ε∞ was 7% above measurement in GaAs, but 29% in Cu₂O, whose band edge has d states.", "Of the 18.9 that the ions add to the mean permittivity, 8.83 comes from the vibration at 22 cm⁻¹ (kinetic energy 64% Tl, 24% Te and 11% In), 4.67 from that at 39 cm⁻¹ (57% Tl, 25% Te and 18% In) and 2.82 from that at 75 cm⁻¹ (84% Te). The polar vibrations' mean frequency, weighted by what each adds and taken over inverse squares, is 29 cm⁻¹.", "The lowest optical vibration's kinetic energy is 64% Tl, 24% Te and 11% In, and the highest one's 61% In and 39% Te.", "The structure's symmetry forbids piezoelectricity."]}, "run_times": {"this_property": ["r²SCAN+rVV10 finite-difference Γ-point phonons with their ground state (8 atoms, 5×5×5 k-mesh): 34 s on 16 vCPUs (AMD EPYC).", "r²SCAN+rVV10 finite-difference Γ-point phonons with their ground state (8 atoms, 7×7×7 k-mesh): 5.5 min on 4 vCPUs (Intel Xeon 6975P-C).", "r²SCAN DFPT permittivity and Born charges with their ground state (8 atoms, 5×5×5 k-mesh, further k-points of its own for the field's response): 53 s on 4 vCPUs (AMD EPYC 9R45).", "Together these used 35 vCPU-minutes."]}}